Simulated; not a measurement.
{"film": "amorphous In–Ga–Zn oxide (In:Ga:Zn = 1:3:6)", "defect": "one added H", "method": "Plane-wave PAW DFT in VASP 6.6.1, with the potentials In_d, Ga_d_GW, Zn, O and H, at 450 eV, in a periodic amorphous cell of about 72 metal atoms, made self-consistent at the one k-point (¼, ¼, ¼). Each run begins with a rough one in PBEsol, which in a charged cell gives a BRMIX warning, as it starts from neutral atoms. Every run is a single point at a structure that r²SCAN relaxed in our DFT code, in a cell that a learned potential had quenched. A defect's structure is a minimum from a search about one site. It needn't be the lowest there, nor its charge the stable one. The cell has one defect for about 100 O, and a uniform background cancels any charge. Its O are matched to the perfect film's by the least movement, which also names any vacant site, and a distance from the defect is from the nearest of that site and its H. r²SCAN and LAK are meta-GGAs, and HSE06 is a screened hybrid. A hyperfine coupling, as ESR or ENDOR sees it, is between the cell's one unpaired electron and a nucleus, with the atoms at rest, scalar relativity and no spin–orbit coupling. It has an isotropic (Fermi contact) part and a dipolar one, and its principal values include both. The core's polarisation is included for O, and left out for the metals. The nuclear g-factors are 5.586 for ¹H, −0.758 for ¹⁷O, 1.231 for ¹¹⁵In, 1.344 for ⁶⁹Ga and 0.350 for ⁶⁷Zn, from PySCF's table. An atom's spin is that within its own sphere, so the atoms' spins add up to less than one, and H's small sphere holds only about 37% of a neutral H atom's. The spread is the share of the atoms over which the spin lies, by the participation ratio of their spins' sizes. The pattern's standard deviation is that in field of all the ESR lines together, resolved splittings included, from the couplings of all the cell's In, Ga and H, taken as those isotopes, over all directions, at a g of 2 and in a much greater field. It isn't one line's width, and where one nucleus gives most of it, ESR may see separate lines. In, Ga and Zn count as bonded to O within 2.65, 2.35 and 2.5 Å, and to H within 2.45, 2.2 and 2.25, and H to O within 1.3.", "film's_making": "The film is modelled by 8 cubic, periodic and stoichiometric cells of 154 atoms, with no surface and no hydrogen of their own. A learned potential cooled each from a melt, at 10 K/ps from 1,900 to 700 K, at no pressure. r²SCAN relaxed the cells to zero pressure, though a cube keeps a shear stress of about 1 GPa, and aged them: it put a vacancy (neutral, and +2) or a proton at each O, or a hydride beside each metal atom, relaxed, undid that and relaxed again, and kept any form that was over 0.04 eV lower with no O–O or metal–metal bond. A wider search can still find lower ones. A sputtered or ALD film isn't made so, and its structure may differ.", "known_errors": "Such a form is almost never the stable one, and many sites have none. Of about 2,100, 99% lay over the mean of the two neighbouring charges in HSE06, and a neutral H atom by 1.7 to 3.2 eV. In eight small radicals in r²SCAN, each element's largest principal values were on average within 3% of those of PySCF with all electrons. In another, whose spin lies in a p orbital of O, r²SCAN's isotropic part there was 50% too large, and HSE06's 4%. At a Zn with spin in its d shell, the core's term that is left out can exceed the isotropic coupling. In six defects' cells in r²SCAN, four k-points moved the largest isotropic coupling by at most 3%, though in three the gap closed, so a larger cell, which wasn't tried, might not hold the electron so. LAK's and HSE06's values are at r²SCAN's structure, and would differ at their own. No second code has repeated a film.", "lab_check": "Against the largest principal values at ten nuclei, of interstitial Zn in ZnSe, H in CaF₂, muonium in MgO and the radicals ZnH, GaO and InO, HSE06's median miss was 5%, with eight within 30%, which passes our bars of 15% and three quarters. r²SCAN's was 5%, and LAK's 6%. But the only Ga and In among them, in GaO and InO, were 46 and 68% too small in HSE06, 30 and 44% in r²SCAN, and 10 and 12% in LAK. We found no measured coupling of a vacancy, or in a film.", "series": "Hyperfine couplings: added H atoms in amorphous In–Ga–Zn oxide (In:Ga:Zn = 1:3:6)", "cell": {"name": "cell 7, site 102", "atoms_with_no_defect": "In7 Ga21 Zn42 O84", "side_Å": 12.59, "film's_density_g/cm³": 5.44}, "charge": "0", "hydrogen_is": "H on metal", "about_this_form": ["This form is a minimum in r²SCAN, but not in HSE06. Relaxing it in HSE06 in our DFT code led to another structure, with a move of 1.9 Å and a formation energy about 2.1 eV lower, whose highest electron lies in the conduction band. All values here, HSE06's included, are at r²SCAN's structure."], "electrons": "one fewer than O²⁻, OH⁻, H⁻ and H₂ need, as with a neutral H atom or a hole on O", "energy_over_the_mean_of_the_two_neighbouring_charges'_forms_(at_−1,_the_one_that_was_searched_as_H⁻_on_metal)_in_HSE06_in_dft,_which_is_positive_if_this_form_is_never_the_stable_one_eV": 2.27, "spin's_spread": {"r²SCAN": 0.056, "LAK": 0.055, "HSE06": 0.039}, "atom_with_the_most_spin_in_its_sphere": {"r²SCAN": "O 78", "LAK": "O 78", "HSE06": "O 78"}, "nuclei,_which_are_any_H_and_the_atoms_with_the_most_spin_or_contact_density": [{"nucleus": "¹H of atom 154", "neighbours_(and_how_many_O_each_metal_has)": "Zn at 1.66 Å (3 O), Zn at 1.73 Å (3 O); nearest O at 2.52 and 2.53 Å", "spin_in_s,_p_and_d": {"r²SCAN": "0.111 0.000 0.000", "LAK": "0.108 0.000 0.000", "HSE06": "0.137 0.000 0.000"}, "isotropic_coupling_MHz": {"HSE06": 522}, "principal_values_MHz": {"HSE06": [521, 521, 524]}}, {"nucleus": "¹⁷O of atom 78", "neighbours_(and_how_many_O_each_metal_has)": "Zn at 1.88 Å (3 O), Zn at 1.96 Å (4 O), Zn at 2.03 Å (4 O), Zn at 2.08 Å (4 O)", "from_the_defect_Å": 2.53, "in_the_perfect_film": "Zn at 1.87 Å (3 O), Zn at 2.10 Å (4 O), Zn at 2.13 Å (4 O), Zn at 2.21 Å (4 O), Zn at 2.22 Å (5 O)", "moved_from_there_Å": 0.65, "spin_in_s,_p_and_d": {"r²SCAN": "0.004 0.229 0.000", "LAK": "0.005 0.237 0.000", "HSE06": "0.005 0.297 0.000"}, "isotropic_coupling_MHz": {"HSE06": -19}, "principal_values_MHz": {"HSE06": [37, 38, -131]}}, {"nucleus": "¹⁷O of atom 129", "neighbours_(and_how_many_O_each_metal_has)": "Zn at 1.90 Å (4 O), Zn at 2.01 Å (4 O), Zn at 2.06 Å (5 O), In at 2.14 Å (5 O)", "from_the_defect_Å": 5.07, "in_the_perfect_film": "Zn at 1.92 Å (4 O), Zn at 1.99 Å (4 O), Zn at 2.07 Å (5 O), In at 2.14 Å (5 O)", "moved_from_there_Å": 0.17, "spin_in_s,_p_and_d": {"r²SCAN": "0.002 0.087 0.000", "LAK": "0.002 0.091 0.000", "HSE06": "0.002 0.081 0.000"}, "isotropic_coupling_MHz": {"HSE06": -8.5}, "principal_values_MHz": {"HSE06": [6.9, 7.1, -39.6]}}, {"nucleus": "⁶⁷Zn of atom 49", "neighbours": "O at 1.87, 1.88 and 1.94 Å; H at 1.66 Å; nearest metal Zn at 3.06 Å", "from_the_defect_Å": 1.66, "in_the_perfect_film": "O at 1.84, 1.87 and 1.90 Å; nearest metal Zn at 3.03 Å", "moved_from_there_Å": 0.33, "spin_in_s,_p_and_d": {"r²SCAN": "-0.008 0.016 0.056", "LAK": "-0.008 0.015 0.059", "HSE06": "-0.011 0.019 0.054"}, "isotropic_coupling_MHz": {"HSE06": -49.7}, "principal_values_MHz": {"HSE06": [-31.7, -52.6, -64.9]}}, {"nucleus": "⁶⁷Zn of atom 46", "neighbours": "O at 1.88, 1.90, 1.96 and 2.11 Å; nearest metal Zn at 2.89 Å", "from_the_defect_Å": 4.42, "in_the_perfect_film": "O at 1.87, 1.92, 2.03 and 2.13 Å; nearest metal Zn at 2.80 Å", "moved_from_there_Å": 0.49, "spin_in_s,_p_and_d": {"r²SCAN": "-0.006 0.006 0.044", "LAK": "-0.006 0.006 0.046", "HSE06": "-0.008 0.008 0.037"}, "isotropic_coupling_MHz": {"HSE06": -38.6}, "principal_values_MHz": {"HSE06": [-28.2, -39.6, -48.1]}}, {"nucleus": "⁶⁷Zn of atom 34", "neighbours": "O at 1.92, 1.93 and 1.99 Å; H at 1.73 Å; nearest metal Zn at 2.88 Å", "from_the_defect_Å": 1.73, "in_the_perfect_film": "O at 1.94, 1.95, 2.02 and 2.10 Å; nearest metal Zn at 2.71 Å", "moved_from_there_Å": 0.26, "spin_in_s,_p_and_d": {"r²SCAN": "-0.005 0.010 0.032", "LAK": "-0.005 0.009 0.032", "HSE06": "-0.006 0.011 0.028"}, "isotropic_coupling_MHz": {"HSE06": -27.6}, "principal_values_MHz": {"HSE06": [-16.6, -31.9, -34.4]}}, {"nucleus": "⁶⁷Zn of atom 40", "neighbours": "O at 1.87, 1.96, 2.01 and 2.08 Å; nearest metal Zn at 2.93 Å", "from_the_defect_Å": 3.71, "in_the_perfect_film": "O at 1.86, 1.91, 1.99 and 2.21 Å; nearest metal Zn at 2.80 Å", "moved_from_there_Å": 0.13, "spin_in_s,_p_and_d": {"r²SCAN": "-0.002 -0.002 0.005", "LAK": "-0.002 -0.003 0.005", "HSE06": "-0.002 -0.003 0.003"}, "isotropic_coupling_MHz": {"HSE06": -9.2}, "principal_values_MHz": {"HSE06": [-8.5, -9.1, -9.9]}}], "ESR_pattern's_standard_deviation_mT": {"whole": {"r²SCAN": 8.0, "LAK": 7.8, "HSE06": 9.6}, "without_the_nucleus_that_adds_most": {"r²SCAN": 2.2, "LAK": 2.5, "HSE06": 2.1}}, "run_times": ["r²SCAN single point with spin, and hyperfine couplings, in VASP (155 atoms): 1,383 s on 16 vCPUs (AMD EPYC).", "LAK single point with spin, and hyperfine couplings, in VASP (155 atoms): 1,371 s on 16 vCPUs (Intel Xeon).", "HSE06 single point with spin, and hyperfine couplings, in VASP (155 atoms): 4,066 s on 32 vCPUs (AMD EPYC)."]}